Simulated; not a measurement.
{"formula": "C15H14N2O4", "space_group": "C2/c", "property": "band gap", "method": {"name": "HSE06, without phonons or spin–orbit coupling, but for the values that name the coupling", "program": "dft", "known_error": "In our tests on crystals of molecules or rare-gas atoms, HSE06's gap was 2 to 4.6 eV narrower than our G₀W₀'s and 3.8 narrower than one measured band gap, though 0.3 above one edge of absorption."}, "notes": ["Coordinates of k are in the reciprocal axes of the conventional cell."], "values": {"band_gap_eV": 4.67, "gap_type": "direct", "valence_top_at": "Γ", "conduction_bottom_at": "Γ", "least_direct_gap_eV": 4.67, "band_gap_with_spin_orbit_eV": 4.67}, "structure": {"cell": {"a": 23.613, "b": 4.776, "c": 11.444, "beta": 99.91}, "sites": [["C", "4e", 0, 0.086, 0.25], ["C", "8f", 0.0161, 0.0833, 0.8617], ["C", "8f", 0.0846, 0.4158, 0.9456], ["C", "8f", 0.129, 0.381, 0.4241], ["C", "8f", 0.1469, 0.3503, 0.3148], ["C", "8f", 0.1528, 0.2047, 0.5168], ["C", "8f", 0.1881, 0.1502, 0.3039], ["C", "8f", 0.2098, 0.0124, 0.9023], ["H", "8f", 0.0194, 0.2144, 0.6205], ["H", "8f", 0.0295, 0.0524, 0.4378], ["H", "8f", 0.0355, 0.222, 0.2363], ["H", "8f", 0.1278, 0.4764, 0.2396], ["H", "8f", 0.1383, 0.2193, 0.6016], ["H", "8f", 0.2028, 0.1181, 0.2201], ["H", "8f", 0.2423, 0.1711, 0.8979], ["O", "8f", 0.0635, 0.2676, 0.8488], ["O", "8f", 0.0684, 0.3891, 0.0403], ["N", "8f", 0.1923, 0.0116, 0.5072]], "relaxed_in": "r²SCAN+rVV10", "starting_structure": "a measured one from the Crystallography Open Database"}, "ground_state": {"method": "r²SCAN+rVV10", "program": "dft", "energy_above_hull_meV_per_atom": 224, "band_gap_eV": 3.47, "magnetic_order": "none"}, "notes_on_the_results": {"notes": ["The conduction bands are as low at the zone-boundary point k = (0, 0, 0.5), to within 0.01 eV.", "Spin–orbit coupling doesn't change the gap in r²SCAN on this structure, and so is taken not to change HSE06's.", "The remaining notes are on the crystal's structure and ground state.", "Its volume ends 5% smaller than in the measured structure from which it began. The calculation leaves out thermal and zero-point expansion."]}, "run_times": {"this_property": ["HSE06 single point with band energies (70 atoms, 10 k-points, bands at 5 k-points): 28 s on 16 vCPUs (AMD EPYC).", "r²SCAN single point, 2 runs (70 atoms): 7 s (25 k-points) and 14 s (80 k-points) on 16 vCPUs (AMD EPYC).", "r²SCAN single point with band energies, 2 runs (70 atoms, 25 k-points): 11 s (bands at 17 k-points) and 21 s (bands at 49 k-points) on 16 vCPUs (AMD EPYC).", "r²SCAN+SOC single point with band energies (70 atoms, 25 k-points, with a search for the band edges over many further k-points): 28 s on 16 vCPUs (AMD EPYC).", "Together these used 29 vCPU-minutes.", "Of these, the runs added for a study of the band edges with spin–orbit coupling (methods run: r²SCAN, r²SCAN+SOC) used 22 vCPU-minutes.", "A calculation may also rest on runs that weren't added for it."]}}